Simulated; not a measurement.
{"material": "amorphous Ge₂₈Ga₁₉Se₅₃", "nominal_atomic_percent": {"Ga": 19.0, "Ge": 28.0, "Se": 53.0}, "how_its_cells_were_made": "A learned potential (a NEP) cooled 6 melts of about 100 atoms (starting temperature 1200 K) at 0.7 K/ps, under 0.3 GPa, and another, PET-MAD, annealed them. VASP, in r²SCAN+rVV10 without spin, then relaxed each glass's atoms and volume at 0 K. The melts were cooled under a load, which was chosen to bring six trial glasses near their measured densities. So fast a quench leaves more disorder than a real glass has, and the composition may really crystallise or unmix.", "cell": "Number 1 of 6. One cell's values scatter about the glass's.", "atoms_in_the_cell": {"Ga": 18, "Ge": 27, "Se": 51}, "structure": {"method": "A learned potential's quench, last relaxed in r²SCAN+rVV10 by our DFT code.", "cubic_cell_side_angstrom": 13.63, "positions_angstrom": {"Ga": [[5.31, 2.38, 7.49], [4.48, 7.85, 9.01], [3.04, 9.12, 5.66], [6.62, 8.05, 5.74], [9.48, 0.52, 10.55], [2.83, 0.56, 9.04], [5.21, 1.3, 2.15], [13.11, 1.78, 10.59], [8.91, 6.17, 3.26], [0.64, 6.74, 4.12], [3.76, 0.57, 12.6], [3.42, 0.38, 5.09], [9.63, 9.41, 4.12], [1.39, 2.77, 5.31], [6.39, 11.78, 4.56], [6.18, 5.11, 10.79], [11.3, 1.54, 3.68], [1.49, 1.0, 1.8]], "Ge": [[3.36, 3.06, 12.72], [5.75, 11.12, 11.56], [11.55, 6.28, 10.72], [10.16, 11.1, 11.53], [1.35, 10.51, 0.96], [1.09, 6.59, 7.81], [8.19, 2.41, 1.85], [12.18, 13.2, 13.59], [5.86, 13.57, 7.64], [3.14, 7.61, 2.23], [12.84, 10.02, 11.71], [6.73, 12.67, 9.8], [9.64, 6.63, 7.7], [12.71, 1.29, 1.64], [10.47, 2.58, 7.22], [11.5, 5.04, 1.23], [10.7, 12.18, 6.5], [7.33, 5.42, 8.49], [13.13, 10.03, 5.63], [7.96, 8.47, 11.01], [6.54, 8.67, 1.88], [0.89, 7.16, 12.25], [11.5, 3.99, 3.53], [0.68, 3.09, 7.57], [7.7, 1.97, 13.03], [5.02, 7.86, 12.85], [1.93, 4.4, 9.23]], "Se": [[12.33, 10.85, 0.48], [3.23, 2.68, 1.69], [4.02, 6.43, 10.89], [4.58, 12.83, 3.36], [8.82, 8.77, 6.41], [9.82, 13.25, 12.83], [9.95, 5.05, 5.08], [7.41, 6.63, 12.34], [5.84, 3.71, 12.77], [11.88, 2.86, 0.04], [7.32, 3.55, 7.04], [11.87, 0.8, 5.96], [7.24, 1.33, 10.25], [6.45, 2.92, 3.34], [3.92, 2.73, 5.41], [6.26, 9.45, 9.54], [4.29, 6.12, 0.84], [7.81, 10.66, 2.99], [2.48, 12.78, 0.62], [1.86, 9.54, 12.29], [11.44, 11.08, 4.22], [3.88, 2.76, 9.46], [1.53, 10.57, 4.55], [9.3, 0.54, 2.89], [12.62, 10.96, 7.69], [5.46, 6.49, 7.27], [6.56, 6.82, 3.69], [2.48, 8.83, 8.05], [0.77, 7.6, 1.86], [8.97, 4.72, 1.34], [4.22, 9.68, 2.23], [5.29, 10.04, 5.99], [9.94, 8.26, 9.73], [0.58, 3.83, 11.18], [12.07, 7.75, 12.71], [10.23, 7.95, 2.41], [3.08, 6.86, 4.61], [7.53, 13.28, 5.95], [13.48, 13.3, 11.63], [10.85, 2.28, 9.84], [0.37, 4.34, 3.73], [1.18, 0.55, 4.28], [0.49, 0.85, 8.49], [3.5, 12.65, 10.72], [9.2, 12.01, 9.36], [6.08, 0.18, 0.13], [8.1, 10.21, 12.62], [3.55, 12.74, 7.13], [12.83, 7.67, 5.8], [13.51, 7.5, 9.76], [12.29, 4.31, 7.5]]}}, "density": {"method": "The volume that VASP's r²SCAN+rVV10 gave after the learned potential's quench.", "known_error": "It was about 4% under the measured density in 32 chalcogenide glasses and films.", "g_per_cm3": 4.75}, "thermal_conductivity": {"method": "Calculated by the harmonic theory of Allen and Feldman, in r²SCAN+rVV10 without spin, by our plane-wave PAW DFT code. That relaxed the cell's atoms again at its volume, to 0.003 eV/Å, and found its force constants by perturbation theory, at 420 eV and Γ. They were interpolated to 4×4×4 wavevectors, with the long-ranged forces of the Born charges. A mode's diffusivity sums its couplings to the others by the heat flux, and we gave that sum's delta function a Gaussian's standard deviation of 0.47 meV, which is four spacings of the lower half of the modes. The modes have Bose–Einstein statistics, and the structure is frozen at every temperature. Anharmonicity, the long free paths of sound waves, any electrons' heat and a film's interfaces are left out.", "known_error": "It usually reads low, and it failed its check on changes. For about 35 chalcogenide glasses and films at room temperature, it gave a median of about 0.75 of the measured value, and 0.6 to 1.15 for eight in ten. Most bulk selenides read about 0.7, as did Ge₂Sb₂Te₅, the best-measured film, while one laboratory's films and two Te-rich glasses mostly read high. It followed the changes among bulk Ge–Ga–Se glasses, but among like tellurides it did worse than assuming none. Other temperatures are unchecked, and many such glasses soften or crystallise below 600 K.", "at_300_k_w_per_m_k": 0.22, "along_x_y_and_z_at_300_k_w_per_m_k": [0.231, 0.21, 0.22], "by_temperature_w_per_m_k": {"100 K": 0.19, "150 K": 0.207, "200 K": 0.214, "250 K": 0.218, "300 K": 0.22, "400 K": 0.223, "500 K": 0.224, "600 K": 0.224}}, "dielectric_response": {"method": "Perturbation theory in r²SCAN+rVV10 by our DFT code, on one shifted k-point, with the ions' part from the harmonic modes at Γ. One soft mode can dominate that part in a cell.", "known_error": "These weren't checked against measurements, and defect levels in a quenched cell's gap can inflate them. In 99 chalcogenide cells the electronic constant was a median 6% above that of a method in VASP, and the static one 9%. In this cell, the program warned that the k-points may be too few for this response.", "electronic_dielectric_constant": 9.38, "static_dielectric_constant": 18.4, "mean_born_charges_e": {"Ga": 2.5, "Ge": 1.99, "Se": -1.94}}, "run_times": ["r²SCAN+rVV10 relaxation, perturbation theory with a field and Allen–Feldman sums in our DFT code (96 atoms): 2,854 s on 16 vCPUs (AMD EPYC)."]}